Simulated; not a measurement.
{"formula": "ZnInAsTe", "space_group": "R3m", "property": "piezoelectric response", "method": {"name": "r²SCAN+rVV10, from the Berry phases and stresses of strained cells, the Born charges and the vibrations at Γ, at 0 K, with the response to a field in r²SCAN", "program": "dft", "known_error": "In our tests of r²SCAN on three crystals like wurtzite, d₃₃ was 2 to 20% from the measured one, and a soft crystal's coefficients, or those whose electrons' and atoms' parts largely cancel, can be much further off."}, "notes": ["The coefficients are the independent ones of one domain, in Voigt's notation, with x along a and y in the plane of a and b. e is for a held strain, and d for a free crystal.", "The values leave out spin–orbit coupling.", "The remaining notes are on the crystal's structure and ground state.", "Without spin–orbit coupling, a narrow gap in r²SCAN+rVV10 of a compound of Sb, Te, Hg or Tl can be too wide as well as too narrow.", "With spin–orbit coupling a gap in r²SCAN+rVV10 is usually too narrow, so it needn't be nearer the real one than the gap without."], "caution": "Some of these results are doubtful; see the notes after them.", "values": {"largest_longitudinal_e_C_per_m2": 0.09, "largest_longitudinal_d_pC_per_N": 0.9, "largest_shear_d_pC_per_N": 1.6, "size_of_hydrostatic_d_pC_per_N": 0.7, "largest_longitudinal_g_mV_m_per_N": 7.8, "largest_thickness_coupling_k2_percent": 0.1, "largest_shear_thickness_coupling_k2_percent": 0.1, "largest_clamped_film_e31f_C_per_m2": 0.07, "largest_harvesting_figure_GPa": 0.0, "e_C_per_m2": {"e15": 0.04, "e22": 0.04, "e31": -0.02, "e33": -0.09}, "d_pC_per_N": {"d15": 1.4, "d22": 0.4, "d31": 0.1, "d33": -0.9}, "elastic_constants_GPa": {"C11": 97.9, "C12": 38.6, "C13": 31.5, "C33": 103, "C44": 21.6, "C14": -8.2}}, "structure": {"cell": {"a": 4.302, "c": 21.1}, "sites": [["Zn", "3a", 0, 0, 0], ["In", "3a", 0, 0, 0.4875], ["As", "3a", 0, 0, 0.1148], ["Te", "3a", 0, 0, 0.6226]], "relaxed_in": "r²SCAN+rVV10", "starting_structure": "a calculated one, made by putting other elements into a structure from the Materials Project or the Crystallography Open Database and relaxing it with the learned potential PET-OMat"}, "ground_state": {"method": "r²SCAN+rVV10", "program": "dft", "energy_above_hull_meV_per_atom": 10, "magnetic_order": "none"}, "notes_on_the_results": {"notes": ["The longitudinal e is largest in size along c, at −0.09 C/m². Of that, −0.88 comes from the electrons with the atoms held, and +0.79 from the atoms' shifts, to which the vibration at 230 cm⁻¹ (55% As and 44% Zn, by kinetic energy) gives +0.40.", "A plate's most nearly longitudinal thickness vibration has a coupling k² of up to 0.1%, with the plate's normal along c. Along it, the static permittivity with the cell held is 12.9, and the stiffness against stretching is 103 GPa. A shear thickness vibration's k² is up to 0.1%, with the normal along a.", "In a film that its substrate holds in the plane, the transverse coefficient e₃₁,f, which is the charge on its faces for a stretch in the plane, is up to 0.07 C/m² in size, with the film's normal along (x, y, z) = (0.00, −0.80, 0.59). The harvesting figure e₃₁,f²/ε is under 0.1 GPa.", "In size, the largest longitudinal d is 0.9 pC/N, along c. The largest voltage coefficient g of a plate with electrodes on its faces, which is d over the free crystal's permittivity, both along its normal, is 7.8 mV m/N, along c. The largest shear coefficient of any cut is 1.6 pC/N in size, with the field along a, and the shear in a plane that contains the field. The hydrostatic coefficient, which is the polarisation that an equal pressure on all sides gives, is 0.7 pC/N in size. For a field along the polar axis, in whichever sense gives the larger result, the least of the three principal strain coefficients is −0.1 pC/N. That is no further from zero than its error of 0.8 pC/N, so its sign isn't settled.", "No total e here reaches 0.1 C/m², and two programs' values can differ by 0.02 C/m², so e and the figures that follow from it are rough."]}, "run_times": {"this_property": ["r²SCAN+rVV10 finite-difference Γ-point phonons with their ground state (4 atoms, 392 k-points): 4.2 min on 16 vCPUs (AMD EPYC).", "r²SCAN DFPT permittivity and Born charges with their ground state (4 atoms, 392 k-points, 5,776-point k-mesh for the field's response in a reduced basis): 18 min on 32 vCPUs (Intel Xeon).", "r²SCAN+rVV10 single point with Berry-phase polarisation (4 atoms, 11×11×11 k-mesh): 46 s on 4 vCPUs (AMD EPYC).", "r²SCAN+rVV10 single point with Berry-phase polarisation, 4 runs (4 atoms, 11×11×11 k-mesh): 20 to 54 s each on 16 vCPUs, summing to 2.6 min.", "Together these used 11 vCPU-hours."]}}